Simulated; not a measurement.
{"material": "Si₀.₃₇₅Ge₀.₆₂₅/Ge on Si(001)", "family": "junctions of silicon, germanium and tin", "design": {"substrate": "Si", "face": "001", "first": "Si0.375Ge0.625", "second": "Ge"}, "junction": "Si₀.₃₇₅Ge₀.₆₂₅/Ge on Si(001)", "substrate": "Si", "face": "001", "method": "VASP. Each layer is strained to the substrate's lattice and relaxed in r²SCAN+rVV10. Its band edges are HSE06's, plus the shift that spin–orbit coupling gives the valence edge in r²SCAN. A superlattice of the two, relaxed in r²SCAN, lines them up. An alloy's conduction edge is the centre of its lowest unfolded valley. Its valence edge comes from the centre of its cell's three top levels, split again by the standard three-band formula, with its parents' calculated splitting under this strain and the cell's own strength of spin–orbit coupling.", "check_against_measurements": {"summary": "Against 19 measured junctions on (001), the barrier for holes missed by 0.10 eV on average, which passed narrowly. Most were measured by only one laboratory each, 17 have pure silicon as one side, and only three differ in tin, by up to 10%. The four barriers for electrons all join silicon to alloys with at most 35% germanium, so those in germanium-rich or tin alloys are unchecked, as are junctions of germanium with its tin alloys, the (110) face and the gaps.", "properties": {"barrier for holes": {"bar": "met", "least_change_taken_as_resolved": "0.2 eV"}, "barrier for electrons": {"bar": "missed, with only four measured junctions against the six needed, though those were 0.05 eV off on average", "least_change_taken_as_resolved": "0.2 eV"}}}, "limits": "The atoms are at rest and the interfaces abrupt. Each layer is taken as coherent and uniform, whether or not it could be grown so. This method's gaps are mostly too small, by up to about 0.3 eV in cubic III–V compounds, 0.5 in cubic II–VI ones and 0.9 in ZnO, so it can close a narrow gap that is really open. Against the centre of the top levels in cells of 256 atoms, in r²SCAN without spin–orbit coupling, an alloy's valence edge was mostly within 0.04 eV, but up to 0.12 too low in alloys of very unlike anions, whose highest, partly localised level lay up to 0.18 above it. The small cell also mixes the valleys, so the conduction edge can lie 0.3 eV above the cell's lowest level, and is then uncertain by about 0.1.", "definition": "A barrier is the step in energy that a carrier meets in passing from the first layer into the second, as the mean of the superlattice's two interfaces. For electrons it is the second layer's conduction edge less the first's, and for holes the first layer's valence edge less the second's.", "barriers_eV": {"HSE06": {"electrons": 0.169, "holes": -0.378}, "HSE06 with spin–orbit coupling": {"electrons": 0.169, "holes": -0.406}}, "alignment_as_calculated": "of type II, with electrons in the first layer and holes in the second, whose edges lie 0.29 eV apart, though its smaller barrier is near enough to zero for the method's error to change the type", "first_layer": {"material": "Si0.375Ge0.625", "cell": "one special quasirandom structure of 32 atoms", "unstrained_a_by_Vegards_law_A": 5.568, "mean_strain_in_plane_percent": -2.44, "strain_along_growth_axis_percent": 1.58, "mean_tensile_stress_in_plane_GPa": -4.0, "mean_bond_lengths_A": {"Ge–Ge": 2.414, "Si–Ge": 2.374, "Si–Si": 2.342}, "band_gap_eV": {"HSE06": 0.762, "HSE06 with spin–orbit coupling": 0.693}, "HSE06_valleys_above_conduction_edge_eV": {"Δ": [0.0, 0.0, 0.35], "X": [0.14, 0.14, 0.43], "L": [0.5, 0.47, 0.49, 0.51], "Γ": [1.54]}, "splitting_of_top_two_valence_bands_from_its_parents_under_this_strain_eV": 0.109, "small_cells_own_highest_level_above_the_valence_edge_eV": 0.002, "structure_before_relaxing": {"cell_A": [[7.682, 0.0, 0.0], [0.0, 7.682, 0.0], [0.0, 0.0, 11.398]], "symbols": ["Si", "Ge", "Ge", "Ge", "Ge", "Ge", "Si", "Ge", "Si", "Ge", "Si", "Ge", "Ge", "Ge", "Ge", "Ge", "Si", "Si", "Si", "Ge", "Ge", "Ge", "Ge", "Si", "Si", "Ge", "Ge", "Si", "Ge", "Si", "Ge", "Si"], "positions_A": [[0.0, 0.0, 0.712], [1.92, 0.0, 2.137], [1.92, 1.92, 3.562], [0.0, 1.92, 4.987], [0.0, 0.0, 6.411], [1.92, 0.0, 7.836], [1.92, 1.92, 9.261], [0.0, 1.92, 10.686], [0.0, 3.841, 0.712], [1.92, 3.841, 2.137], [1.92, 5.762, 3.562], [0.0, 5.762, 4.987], [0.0, 3.841, 6.411], [1.92, 3.841, 7.836], [1.92, 5.762, 9.261], [0.0, 5.762, 10.686], [3.841, 0.0, 0.712], [5.762, 0.0, 2.137], [5.762, 1.92, 3.562], [3.841, 1.92, 4.987], [3.841, 0.0, 6.411], [5.762, 0.0, 7.836], [5.762, 1.92, 9.261], [3.841, 1.92, 10.686], [3.841, 3.841, 0.712], [5.762, 3.841, 2.137], [5.762, 5.762, 3.562], [3.841, 5.762, 4.987], [3.841, 3.841, 6.411], [5.762, 3.841, 7.836], [5.762, 5.762, 9.261], [3.841, 5.762, 10.686]]}, "structure_after_relaxing": {"cell_A": [[7.682, 0.0, 0.0], [0.0, 7.682, 0.0], [0.0, 0.0, 11.312]], "symbols": ["Si", "Ge", "Ge", "Ge", "Ge", "Ge", "Si", "Ge", "Si", "Ge", "Si", "Ge", "Ge", "Ge", "Ge", "Ge", "Si", "Si", "Si", "Ge", "Ge", "Ge", "Ge", "Si", "Si", "Ge", "Ge", "Si", "Ge", "Si", "Ge", "Si"], "positions_A": [[-0.025, 0.002, 0.735], [1.931, -0.03, 2.095], [1.924, 1.925, 3.511], [-0.035, 1.922, 4.915], [0.006, 0.003, 6.367], [1.933, 0.028, 7.812], [1.95, 1.917, 9.237], [0.021, 1.92, 10.632], [0.003, 3.841, 0.717], [1.932, 3.872, 2.091], [1.949, 5.756, 3.531], [0.024, 5.759, 4.922], [-0.025, 3.837, 6.387], [1.932, 3.815, 7.813], [1.946, 5.766, 9.243], [-0.013, 5.763, 10.656], [3.866, 0.004, 0.688], [5.75, 0.023, 2.09], [5.756, 1.897, 3.484], [3.874, 1.922, 4.916], [3.835, -0.024, 6.333], [5.75, -0.008, 7.786], [5.731, 1.946, 9.206], [3.822, 1.92, 10.631], [3.839, 3.838, 0.671], [5.751, 3.815, 2.087], [5.733, 5.786, 3.507], [3.82, 5.758, 4.921], [3.866, 3.864, 6.354], [5.75, 3.848, 7.788], [5.735, 5.735, 9.213], [3.853, 5.763, 10.652]]}}, "second_layer": {"material": "Ge", "cell": "four atoms", "unstrained_a_by_Vegards_law_A": 5.65, "mean_strain_in_plane_percent": -3.86, "strain_along_growth_axis_percent": 2.84, "mean_tensile_stress_in_plane_GPa": -6.5, "mean_bond_lengths_A": {"Ge–Ge": 2.408}, "band_gap_eV": {"HSE06": 0.553, "HSE06 with spin–orbit coupling": 0.455}, "HSE06_valleys_above_conduction_edge_eV": {"Δ": [-0.0, -0.0, 0.68], "L": [0.13, 0.13, 0.13, 0.13], "X": [0.23, 0.23, 0.83], "Γ": [0.62]}, "r2SCAN_splitting_of_top_two_valence_bands_eV": 0.162, "structure_before_relaxing": {"cell_A": [[3.841, 0.0, 0.0], [0.0, 3.841, 0.0], [0.0, 0.0, 5.863]], "symbols": ["Ge", "Ge", "Ge", "Ge"], "positions_A": [[0.0, 0.0, 0.733], [1.92, 0.0, 2.199], [1.92, 1.92, 3.664], [0.0, 1.92, 5.13]]}, "structure_after_relaxing": {"cell_A": [[3.841, 0.0, 0.0], [0.0, 3.841, 0.0], [0.0, 0.0, 5.81]], "symbols": ["Ge", "Ge", "Ge", "Ge"], "positions_A": [[0.0, -0.0, 0.726], [1.92, 0.0, 2.179], [1.92, 1.92, 3.632], [-0.0, 1.92, 5.084]]}}, "superlattice_before_relaxing": {"cell_A": [[7.682, 0.0, 0.0], [0.0, 7.682, 0.0], [0.0, 0.0, 34.399]], "symbols": ["Si", "Ge", "Ge", "Ge", "Ge", "Ge", "Si", "Ge", "Si", "Ge", "Si", "Ge", "Ge", "Ge", "Ge", "Ge", "Si", "Si", "Si", "Ge", "Ge", "Ge", "Ge", "Si", "Si", "Ge", "Ge", "Si", "Ge", "Si", "Ge", "Si", "Si", "Ge", "Ge", "Ge", "Si", "Ge", "Si", "Ge", "Si", "Si", "Si", "Ge", "Si", "Ge", "Ge", "Si", "Ge", "Ge", "Ge", "Ge", "Ge", "Ge", "Ge", "Ge", "Ge", "Ge", "Ge", "Ge", "Ge", "Ge", "Ge", "Ge", "Ge", "Ge", "Ge", "Ge", "Ge", "Ge", "Ge", "Ge", "Ge", "Ge", "Ge", "Ge", "Ge", "Ge", "Ge", "Ge", "Ge", "Ge", "Ge", "Ge", "Ge", "Ge", "Ge", "Ge", "Ge", "Ge", "Ge", "Ge", "Ge", "Ge", "Ge", "Ge"], "positions_A": [[7.657, 0.002, 0.735], [1.931, 7.652, 2.095], [1.924, 1.925, 3.511], [7.647, 1.922, 4.915], [0.006, 0.003, 6.367], [1.933, 0.028, 7.812], [1.95, 1.917, 9.237], [0.021, 1.92, 10.632], [0.003, 3.841, 0.717], [1.932, 3.872, 2.091], [1.949, 5.756, 3.531], [0.024, 5.759, 4.922], [7.657, 3.837, 6.387], [1.932, 3.815, 7.813], [1.946, 5.766, 9.243], [7.669, 5.763, 10.656], [3.866, 0.004, 0.688], [5.75, 0.023, 2.09], [5.756, 1.897, 3.484], [3.874, 1.922, 4.916], [3.835, 7.658, 6.333], [5.75, 7.674, 7.786], [5.731, 1.946, 9.206], [3.822, 1.92, 10.631], [3.839, 3.838, 0.671], [5.751, 3.815, 2.087], [5.733, 5.786, 3.507], [3.82, 5.758, 4.921], [3.866, 3.864, 6.354], [5.75, 3.848, 7.788], [5.735, 5.735, 9.213], [3.853, 5.763, 10.652], [7.657, 0.002, 12.047], [1.931, 7.652, 13.407], [1.924, 1.925, 14.823], [7.647, 1.922, 16.227], [0.003, 3.841, 12.029], [1.932, 3.872, 13.403], [1.949, 5.756, 14.843], [0.024, 5.759, 16.234], [3.866, 0.004, 12.0], [5.75, 0.023, 13.402], [5.756, 1.897, 14.796], [3.874, 1.922, 16.228], [3.839, 3.838, 11.983], [5.751, 3.815, 13.399], [5.733, 5.786, 14.819], [3.82, 5.758, 16.233], [0.0, 0.0, 17.694], [1.92, 0.0, 19.147], [1.92, 1.92, 20.599], [0.0, 1.92, 22.052], [0.0, 0.0, 23.505], [1.92, 0.0, 24.957], [1.92, 1.92, 26.41], [0.0, 1.92, 27.863], [0.0, 0.0, 29.315], [1.92, 0.0, 30.768], [1.92, 1.92, 32.22], [0.0, 1.92, 33.673], [0.0, 3.841, 17.694], [1.92, 3.841, 19.147], [1.92, 5.762, 20.599], [0.0, 5.762, 22.052], [0.0, 3.841, 23.505], [1.92, 3.841, 24.957], [1.92, 5.762, 26.41], [0.0, 5.762, 27.863], [0.0, 3.841, 29.315], [1.92, 3.841, 30.768], [1.92, 5.762, 32.22], [0.0, 5.762, 33.673], [3.841, 0.0, 17.694], [5.762, 0.0, 19.147], [5.762, 1.92, 20.599], [3.841, 1.92, 22.052], [3.841, 0.0, 23.505], [5.762, 0.0, 24.957], [5.762, 1.92, 26.41], [3.841, 1.92, 27.863], [3.841, 0.0, 29.315], [5.762, 0.0, 30.768], [5.762, 1.92, 32.22], [3.841, 1.92, 33.673], [3.841, 3.841, 17.694], [5.762, 3.841, 19.147], [5.762, 5.762, 20.599], [3.841, 5.762, 22.052], [3.841, 3.841, 23.505], [5.762, 3.841, 24.957], [5.762, 5.762, 26.41], [3.841, 5.762, 27.863], [3.841, 3.841, 29.315], [5.762, 3.841, 30.768], [5.762, 5.762, 32.22], [3.841, 5.762, 33.673]]}, "superlattice_after_relaxing": {"cell_A": [[7.682, 0.0, 0.0], [0.0, 7.682, 0.0], [0.0, 0.0, 34.399]], "symbols": ["Si", "Ge", "Ge", "Ge", "Ge", "Ge", "Si", "Ge", "Si", "Ge", "Si", "Ge", "Ge", "Ge", "Ge", "Ge", "Si", "Si", "Si", "Ge", "Ge", "Ge", "Ge", "Si", "Si", "Ge", "Ge", "Si", "Ge", "Si", "Ge", "Si", "Si", "Ge", "Ge", "Ge", "Si", "Ge", "Si", "Ge", "Si", "Si", "Si", "Ge", "Si", "Ge", "Ge", "Si", "Ge", "Ge", "Ge", "Ge", "Ge", "Ge", "Ge", "Ge", "Ge", "Ge", "Ge", "Ge", "Ge", "Ge", "Ge", "Ge", "Ge", "Ge", "Ge", "Ge", "Ge", "Ge", "Ge", "Ge", "Ge", "Ge", "Ge", "Ge", "Ge", "Ge", "Ge", "Ge", "Ge", "Ge", "Ge", "Ge", "Ge", "Ge", "Ge", "Ge", "Ge", "Ge", "Ge", "Ge", "Ge", "Ge", "Ge", "Ge"], "positions_A": [[7.66, -0.008, 0.713], [1.925, 7.649, 2.09], [1.918, 1.928, 3.5], [7.646, 1.923, 4.912], [0.007, 0.004, 6.367], [1.934, 0.029, 7.811], [1.95, 1.918, 9.237], [0.021, 1.921, 10.633], [-0.0, 3.85, 0.684], [1.925, 3.875, 2.074], [1.945, 5.754, 3.525], [0.026, 5.758, 4.924], [7.656, 3.836, 6.387], [1.933, 3.813, 7.811], [1.947, 5.765, 9.244], [7.667, 5.762, 10.657], [3.866, -0.001, 0.707], [5.76, 0.016, 2.084], [5.764, 1.897, 3.471], [3.876, 1.923, 4.9], [3.834, 7.66, 6.325], [5.748, 7.675, 7.784], [5.73, 1.948, 9.205], [3.821, 1.922, 10.63], [3.844, 3.844, 0.678], [5.76, 3.823, 2.079], [5.738, 5.786, 3.509], [3.818, 5.758, 4.913], [3.865, 3.863, 6.345], [5.747, 3.848, 7.785], [5.733, 5.733, 9.211], [3.853, 5.761, 10.653], [7.655, 0.002, 12.046], [1.933, 7.651, 13.399], [1.926, 1.917, 14.825], [7.647, 1.914, 16.23], [0.003, 3.84, 12.035], [1.934, 3.872, 13.411], [1.952, 5.765, 14.844], [0.02, 5.766, 16.225], [3.867, 0.005, 11.996], [5.747, 0.026, 13.402], [5.752, 1.894, 14.804], [3.872, 1.914, 16.243], [3.837, 3.837, 11.985], [5.748, 3.812, 13.402], [5.728, 5.788, 14.815], [3.822, 5.766, 16.238], [-0.002, -0.002, 17.691], [1.924, 0.001, 19.136], [1.926, 1.923, 20.587], [-0.002, 1.921, 22.037], [0.001, 0.003, 23.499], [1.92, 0.001, 24.958], [1.921, 1.921, 26.414], [0.002, 1.922, 27.87], [0.001, 0.001, 29.323], [1.92, -0.001, 30.779], [1.918, 1.914, 32.239], [0.003, 1.915, 33.709], [-0.008, 3.842, 17.679], [1.924, 3.839, 19.123], [1.92, 5.758, 20.586], [0.004, 5.76, 22.049], [0.001, 3.838, 23.501], [1.92, 3.84, 24.958], [1.92, 5.761, 26.413], [0.001, 5.76, 27.871], [0.004, 3.841, 29.329], [1.92, 3.843, 30.793], [1.922, 5.769, 32.245], [-0.01, 5.769, 33.693], [3.841, -0.03, 17.674], [5.757, -0.012, 19.138], [5.756, 1.921, 20.58], [3.843, 1.921, 22.047], [3.84, 0.0, 23.502], [5.762, 0.0, 24.958], [5.762, 1.921, 26.415], [3.84, 1.922, 27.87], [3.842, 0.001, 29.325], [5.763, 0.005, 30.778], [5.765, 1.919, 32.242], [3.84, 1.915, 33.698], [3.847, 3.869, 17.662], [5.757, 3.853, 19.136], [5.762, 5.761, 20.603], [3.837, 5.76, 22.049], [3.841, 3.84, 23.503], [5.762, 3.841, 24.958], [5.762, 5.761, 26.414], [3.841, 5.76, 27.871], [3.839, 3.84, 29.33], [5.763, 3.837, 30.781], [5.762, 5.763, 32.223], [3.853, 5.768, 33.694]]}, "run_times": ["r²SCAN+rVV10 relaxation of a strained layer in VASP, 2 runs (4 to 32 atoms): 154 to 1,713 s each on 16 vCPUs (AMD EPYC, Intel Xeon).", "r²SCAN and HSE06 levels of a strained layer in VASP, 2 runs (4 to 32 atoms): 197 to 2,712 s each on 16 vCPUs (AMD EPYC).", "r²SCAN levels of a strained layer, without and with spin–orbit coupling, in VASP, 2 runs (4 to 32 atoms): 65 to 920 s each on 16 vCPUs (AMD EPYC, Intel Xeon).", "r²SCAN relaxation of the superlattice in VASP (96 atoms): 1,384 s on 60 vCPUs (Intel Xeon)."]}